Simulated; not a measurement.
{"formula": "ScCoB4", "space_group": "Pbam", "property": "phonon spectrum", "method": {"name": "harmonic phonons by finite displacements in r²SCAN", "program": "The DFT code for the forces and phonopy 4.13 for the interpolation, with our own scripts for the force constants and sums", "known_error": "In our tests on crystals that r²SCAN makes metals without moments, the entropy at 298 K was typically 2% from the measured one and at worst 13% too low (13 crystals), the highest optical frequency at Γ, without any longitudinal shift, typically 4% and at worst 14% (14), and the zone's boundary wasn't tested."}, "notes": ["The force constants are from frozen waves at 10 distinct wavevectors, on a superlattice that is at least 12 Å across.", "The electrons are smeared by 0.15 eV, which weakens any anomaly that comes from the Fermi surface.", "The sums over the modes are given whether or not the crystal survives to each temperature, and leave out anharmonicity, thermal expansion and the electrons' part.", "The k-points can move a metal's low modes far: in our tests a denser mesh raised one by half in one metal, and made a large imaginary one real in another.", "An instability that the Fermi surface causes between the calculated wavevectors could be missed, as could a weak one to a uniform strain.", "The Debye temperature is that of a Debye spectrum with the same mean frequency, and can lie far from the usual one, which rests on the sound waves.", "The dispersion's lines are in the reciprocal axes of the conventional cell, and run from Γ up to the wave that doubles the primitive cell. A point with * is interpolated, which is least sure for the lowest branches, and can make a real mode imaginary.", "Wavevectors q are in the reciprocal axes of the conventional cell."], "values": {"has_imaginary_modes": false, "highest_frequency_cm-1": 1007, "optical_frequencies_at_gamma_cm-1": [142, 159, 163, 189, 201, 217, 218, 223, 227, 231, 234, 236, 237, 238, 239, 244, 256, 257, 257, 289, 290, 399, 408, 412, 426, 428, 444, 445, 448, 448, 466, 470, 477, 482, 484, 497, 498, 518, 529, 549, 557, 568, 578, 579, 582, 587, 598, 600, 613, 667, 675, 715, 731, 737, 753, 773, 778, 810, 842, 876, 888, 895, 926, 955, 958, 959, 991, 993, 997], "frequencies_at_zone_boundary_cm-1": {"q = (0, 1/2, 0)": [81, 81, 102, 102, 146, 146, 192, 192, 208, 208, 227, 227, 230, 230, 237, 237, 240, 240, 253, 253, 256, 256, 289, 289, 405, 405, 424, 424, 426, 426, 442, 442, 462, 462, 476, 476, 479, 479, 492, 492, 520, 520, 548, 548, 578, 578, 585, 585, 599, 599, 606, 606, 693, 693, 708, 708, 729, 729, 785, 785, 827, 827, 876, 876, 913, 913, 956, 956, 982, 982, 992, 992], "q = (1/2, 0, 0)": [149, 149, 174, 174, 181, 181, 200, 200, 208, 208, 216, 216, 222, 222, 231, 231, 231, 231, 252, 252, 256, 256, 288, 288, 407, 407, 413, 413, 443, 443, 454, 454, 458, 458, 473, 473, 487, 487, 504, 504, 515, 515, 569, 569, 572, 572, 592, 592, 594, 594, 601, 601, 670, 670, 689, 689, 718, 718, 759, 759, 845, 845, 875, 875, 909, 909, 950, 950, 971, 971, 1004, 1004], "q = (1/2, 1/2, 0)": [157, 157, 167, 167, 172, 172, 194, 194, 217, 217, 220, 220, 225, 225, 227, 227, 230, 230, 254, 254, 255, 255, 288, 288, 412, 412, 427, 427, 436, 436, 452, 452, 461, 461, 473, 473, 481, 481, 504, 504, 513, 513, 569, 569, 580, 580, 585, 585, 593, 593, 593, 593, 691, 691, 694, 694, 721, 721, 741, 741, 847, 847, 879, 879, 906, 906, 950, 950, 973, 973, 1004, 1004], "q = (1/2, 1/2, 1/2)": [206, 206, 215, 215, 216, 216, 237, 237, 238, 238, 250, 250, 253, 253, 278, 278, 281, 281, 292, 292, 309, 309, 309, 309, 393, 393, 410, 410, 462, 462, 463, 463, 492, 492, 497, 497, 499, 499, 504, 504, 541, 541, 567, 567, 577, 577, 587, 587, 610, 610, 610, 610, 675, 675, 693, 693, 693, 693, 738, 738, 834, 834, 873, 873, 894, 894, 928, 928, 959, 959, 997, 997], "q = (0, 0, 1/2)": [208, 208, 209, 211, 224, 225, 227, 232, 245, 245, 247, 248, 249, 252, 269, 276, 280, 281, 282, 290, 301, 311, 313, 330, 346, 349, 388, 426, 433, 453, 454, 465, 488, 491, 497, 499, 501, 501, 502, 523, 532, 538, 543, 553, 562, 586, 590, 593, 601, 603, 614, 615, 655, 667, 671, 706, 720, 736, 761, 769, 802, 837, 865, 878, 878, 909, 932, 936, 956, 975, 976, 982], "q = (1/2, 0, 1/2)": [208, 208, 213, 213, 217, 217, 232, 232, 236, 236, 249, 249, 257, 257, 279, 279, 283, 283, 291, 291, 307, 307, 310, 310, 383, 383, 412, 412, 464, 464, 469, 469, 489, 489, 498, 498, 502, 502, 504, 504, 542, 542, 567, 567, 586, 586, 588, 588, 610, 610, 610, 610, 653, 653, 684, 684, 705, 705, 750, 750, 831, 831, 870, 870, 898, 898, 928, 928, 957, 957, 998, 998], "q = (0, 1/2, 1/2)": [208, 208, 214, 214, 224, 224, 228, 228, 241, 241, 250, 250, 252, 252, 273, 273, 281, 281, 286, 286, 304, 304, 321, 321, 362, 362, 402, 402, 448, 448, 452, 452, 489, 489, 498, 498, 499, 499, 502, 502, 528, 528, 540, 540, 588, 588, 602, 602, 603, 603, 615, 615, 674, 674, 690, 690, 705, 705, 775, 775, 820, 820, 862, 862, 902, 902, 934, 934, 968, 968, 977, 977]}, "dispersion_cm-1": {"(ζ, 0, 0)": {"ζ = 0": [0, 0, 0, 142, 159, 163, 189, 201, 217, 218, 223, 227, 231, 234, 236, 237, 238, 239, 244, 256, 257, 257, 289, 290, 399, 408, 412, 426, 428, 444, 445, 448, 448, 466, 470, 477, 482, 484, 497, 498, 518, 529, 549, 557, 568, 578, 579, 582, 587, 598, 600, 613, 667, 675, 715, 731, 737, 753, 773, 778, 810, 842, 876, 888, 895, 926, 955, 958, 959, 991, 993, 997], "ζ = 1/4*": [82, 100, 143, 157, 168, 181, 190, 191, 211, 218, 219, 224, 227, 228, 232, 235, 236, 237, 247, 254, 257, 259, 288, 289, 400, 404, 419, 419, 421, 444, 454, 457, 465, 468, 469, 472, 478, 492, 500, 504, 507, 521, 560, 563, 574, 574, 578, 586, 590, 597, 598, 621, 640, 675, 715, 717, 730, 739, 753, 771, 830, 846, 870, 888, 898, 920, 948, 956, 967, 977, 996, 1006], "ζ = 1/2": [149, 149, 174, 174, 181, 181, 200, 200, 208, 208, 216, 216, 222, 222, 231, 231, 231, 231, 252, 252, 256, 256, 288, 288, 407, 407, 413, 413, 443, 443, 454, 454, 458, 458, 473, 473, 487, 487, 504, 504, 515, 515, 569, 569, 572, 572, 592, 592, 594, 594, 601, 601, 670, 670, 689, 689, 718, 718, 759, 759, 845, 845, 875, 875, 909, 909, 950, 950, 971, 971, 1004, 1004]}, "(0, ζ, 0)": {"ζ = 0": [0, 0, 0, 142, 159, 163, 189, 201, 217, 218, 223, 227, 231, 234, 236, 237, 238, 239, 244, 256, 257, 257, 289, 290, 399, 408, 412, 426, 428, 444, 445, 448, 448, 466, 470, 477, 482, 484, 497, 498, 518, 529, 549, 557, 568, 578, 579, 582, 587, 598, 600, 613, 667, 675, 715, 731, 737, 753, 773, 778, 810, 842, 876, 888, 895, 926, 955, 958, 959, 991, 993, 997], "ζ = 1/4*": [41, 53, 78, 117, 143, 177, 195, 198, 200, 215, 224, 228, 232, 235, 236, 237, 237, 239, 248, 256, 256, 256, 289, 290, 400, 408, 416, 426, 428, 437, 443, 443, 455, 466, 471, 475, 480, 487, 496, 498, 505, 529, 544, 560, 578, 578, 583, 583, 587, 598, 600, 613, 673, 684, 716, 727, 727, 739, 781, 783, 814, 838, 875, 881, 903, 921, 955, 957, 968, 991, 991, 994], "ζ = 1/2": [81, 81, 102, 102, 146, 146, 192, 192, 208, 208, 227, 227, 230, 230, 237, 237, 240, 240, 253, 253, 256, 256, 289, 289, 405, 405, 424, 424, 426, 426, 442, 442, 462, 462, 476, 476, 479, 479, 492, 492, 520, 520, 548, 548, 578, 578, 585, 585, 599, 599, 606, 606, 693, 693, 708, 708, 729, 729, 785, 785, 827, 827, 876, 876, 913, 913, 956, 956, 982, 982, 992, 992]}, "(0, 0, ζ)": {"ζ = 0": [0, 0, 0, 142, 159, 163, 189, 201, 217, 218, 223, 227, 231, 234, 236, 237, 238, 239, 244, 256, 257, 257, 289, 290, 399, 408, 412, 426, 428, 444, 445, 448, 448, 466, 470, 477, 482, 484, 497, 498, 518, 529, 549, 557, 568, 578, 579, 582, 587, 598, 600, 613, 667, 675, 715, 731, 737, 753, 773, 778, 810, 842, 876, 888, 895, 926, 955, 958, 959, 991, 993, 997], "ζ = 1/4*": [143, 149, 193, 199, 201, 210, 223, 229, 229, 230, 230, 234, 241, 241, 245, 250, 257, 263, 264, 267, 268, 271, 280, 284, 379, 385, 403, 439, 441, 441, 444, 472, 473, 475, 476, 481, 493, 500, 507, 510, 512, 533, 535, 557, 564, 582, 582, 598, 598, 598, 601, 606, 661, 673, 696, 722, 724, 745, 767, 772, 807, 840, 871, 883, 884, 916, 945, 946, 959, 984, 985, 989], "ζ = 1/2": [208, 208, 209, 211, 224, 225, 227, 232, 245, 245, 247, 248, 249, 252, 269, 276, 280, 281, 282, 290, 301, 311, 313, 330, 346, 349, 388, 426, 433, 453, 454, 465, 488, 491, 497, 499, 501, 501, 502, 523, 532, 538, 543, 553, 562, 586, 590, 593, 601, 603, 614, 615, 655, 667, 671, 706, 720, 736, 761, 769, 802, 837, 865, 878, 878, 909, 932, 936, 956, 975, 976, 982]}}, "density_of_states": {"bin_width_cm-1": 100, "percent_of_modes": [0, 4, 27, 3, 18, 15, 8, 7, 7, 9, 1]}, "mean_frequency_cm-1": 508, "mean_frequency_by_element_cm-1": {"Sc": 248, "Co": 255, "B": 637}, "debye_temperature_of_the_mean_frequency_K": 975, "widest_gap_cm-1": 16, "branch_groups": [{"branches": 24, "range_cm-1": [0, 330], "kinetic_energy_percent": {"Sc": 48, "Co": 46}}, {"branches": 36, "range_cm-1": [346, 786], "kinetic_energy_percent": {"B": 96}}, {"branches": 2, "range_cm-1": [802, 847], "kinetic_energy_percent": {"B": 100}}, {"branches": 10, "range_cm-1": [860, 1007], "kinetic_energy_percent": {"B": 100}}], "zero_point_energy_meV_per_atom": 94.5, "vibrational_free_energy_meV_per_atom": {"50 K": 95, "100 K": 94, "200 K": 90, "298 K": 81, "600 K": 22, "1000 K": -108}, "vibrational_entropy_J_per_K_mol_atoms": {"50 K": 0.2, "100 K": 1.5, "200 K": 6.5, "298 K": 11.8, "600 K": 25.0, "1000 K": 36.7}, "isochoric_heat_capacity_J_per_K_mol_atoms": {"50 K": 0.6, "100 K": 4.0, "200 K": 10.9, "298 K": 15.6, "600 K": 21.7, "1000 K": 23.6}, "isochoric_specific_heat_at_298_K_J_per_g_K": 0.636, "mean_on_site_force_constant_N_per_m": {"Sc": 174, "Co": 249, "B": 283}, "rms_displacement_along_one_axis_at_298_K_Å": {"Sc": 0.058, "Co": 0.052, "B": 0.061}, "rms_displacement_along_one_axis_at_0_K_Å": {"Sc": 0.04, "Co": 0.035, "B": 0.053}, "rms_displacement_by_axis_at_298_K_Å": {"Sc": {"a": 0.06, "b": 0.06, "c": 0.055}, "Co": {"a": 0.052, "b": 0.051, "c": 0.051}, "B": {"a": 0.057, "b": 0.057, "c": 0.067}}}, "structure": {"cell": {"a": 5.757, "b": 11.142, "c": 3.204}, "sites": [["Sc", "4g", 0.13, 0.1497, 0], ["Co", "4g", 0.1363, 0.41, 0], ["B", "4h", 0.0215, 0.6936, 0.5], ["B", "4h", 0.1133, 0.5477, 0.5], ["B", "4h", 0.1353, 0.9684, 0.5], ["B", "4h", 0.2115, 0.814, 0.5]], "relaxed_in": "r²SCAN", "starting_structure": "a calculated one from the Materials Project"}, "ground_state": {"method": "r²SCAN", "program": "dft", "energy_above_hull_meV_per_atom": 0, "magnetic_order": "none"}, "notes_on_the_results": {"notes": ["The zone's boundary is listed only where a wave doubles the cell. The softest mode there has 43% of its kinetic energy on Co, 30% on Sc and 27% on B, and moves the atoms mostly along c."]}, "run_times": {"this_property": ["r²SCAN single point, 141 runs: from 26 s (24 atoms, 512 k-points) to 13 min (96 atoms, 128 k-points) on 16 vCPUs, summing to 10 h.", "phonopy, phonon spectrum and thermal properties from given force constants (24 atoms): 2 s on 4 vCPUs (AMD EPYC).", "phonopy, phonon density of states from given force constants (24 atoms): 2 s on 4 vCPUs (AMD EPYC).", "phonopy, phonon dispersion from given force constants (24 atoms): 2 s on 4 vCPUs (AMD EPYC).", "Together these used 160 vCPU-hours."]}}